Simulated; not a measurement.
{"formula": "La2MnRu2", "space_group": "Immm", "property": "plasma frequency and Fermi velocity", "method": {"name": "r²SCAN", "program": "The DFT code and BoltzTraP2 26.3.1", "known_error": "In our tests on 28 metals, its plasma frequencies missed the measured ones by 13% in the median and were mostly too high, most of all in the magnets Fe and FeSn, at 1.7 and 2.6 times the measured."}, "notes": ["BoltzTraP2 interpolated the bands from 1944 irreducible k-points. The sums over the Fermi surface are at 300 K, without spin–orbit coupling. The plasma frequency is Drude's, unscreened. All electrons are taken to have one mean free path λ, which isn't calculated. Correlations that make electrons heavier are left out.", "These are the figures of the magnetic order that is given, and can change much with that order.", "The remaining notes are on the crystal's structure and ground state.", "A non-collinear magnetic order, of which none was calculated, may be lower.", "r²SCAN can give a metal moments that are too large, or that the real one lacks, and can choose the wrong order."], "structure": {"cell": {"a": 4.176, "b": 6.015, "c": 8.665}, "sites": [["La", "4i", 0, 0, 0.2989], ["Mn", "2b", 0, 0.5, 0.5], ["Ru", "4g", 0, 0.2542, 0]], "relaxed_in": "r²SCAN", "starting_structure": "a calculated one from the Alexandria database"}, "values": {"plasma_frequency_eV": 3.03, "rms_fermi_velocity_1e5_m_per_s": 3.65, "resistivity_times_mean_free_path_1e-16_ohm_m2": 21.9, "lowest_plasma_frequency_eV": 2.78, "highest_plasma_frequency_eV": 3.18, "resistivity_times_mean_free_path_along_best_axis_1e-16_ohm_m2": 21.3, "resistivity_times_mean_free_path_along_worst_axis_1e-16_ohm_m2": 22.8}, "ground_state": {"method": "r²SCAN", "program": "dft", "energy_above_hull_meV_per_atom": 52, "magnetic_order": "antiferromagnetic"}, "notes_on_the_results": {"notes": ["The plasma frequency is 3.18 eV along b, 3.11 along c and 2.78 along a, with a root mean square of 3.03. On their own k-mesh, these sums have 0.57 states per eV and atom at the Fermi level.", "The resistivity times λ is 21.3 × 10⁻¹⁶ Ω m² along c, 21.7 along b and 22.8 along a, with a harmonic mean of 21.9."]}, "run_times": {"this_property": ["r²SCAN single point with band energies, 11 runs (10 atoms, 405 k-points, spin-polarised): from 34 s (bands at 93 k-points) to 87 s (bands at 486 k-points) on 16 vCPUs, summing to 9.6 min.", "BoltzTraP2, band interpolation and Boltzmann transport, 4 runs (10 atoms, 16 bands): from 5 s (93 irreducible k-points) to 23 s (1,944 irreducible k-points) on 4 vCPUs (AMD EPYC), summing to 42 s.", "Together these used 2.6 vCPU-hours."]}}